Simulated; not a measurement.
{"material": "amorphous Hf₅₄La₄₆ oxynitride with 15% N", "family": "amorphous high-κ oxides", "design": {"base": "Hf", "second": "La", "second_percent": 46, "third": null, "third_percent": 0, "fourth": null, "fourth_percent": 0, "nitrogen": 15}, "nominal_atomic_percent": {"Hf": 20.4, "La": 17.38, "N": 9.33, "O": 52.88}, "method": "One cell of this glass, which learned potentials quenched from the melt and DFT then relaxed. One cell's values scatter about the glass's. Springs kept the hot anions from pairing. So fast a quench leaves more disorder than a real glass has, and the composition may really crystallise or unmix. VASP then calculated the cells in r²SCAN+rVV10 at one k-point, without spin. A cell counts as relaxed if no force is over 0.15 eV/Å. A learned potential proposes how the ions follow a strain or a field, and directions in which it slides are pinned. That can leave one cell's modulus a fifth too high. The moduli are Voigt's averages, an upper bound. Neighbours are counted within 1.32 times the cation's usual distance to its three nearest anions, and their means are over the cations. The mean bond length averages each kind of bond's median. The formation energy is from the elements' crystals and molecules, whose runs had their own cutoff and k-meshes, with no correction. The electrons' responses are plain r²SCAN's. The spectrum is of independent electrons on a finer mesh, with the empty bands raised by HSE06's shift. Tauc's line is fitted where α is 30,000 to 200,000 per cm, and no gap is given where it ends well below the cells' lowest transitions. The index is at 633 nm, from ε∞ in a finite field, with that spectrum's dispersion.", "check_against_measurements": {"summary": "Against measurements on dense films and bulk glasses of oxides and oxynitrides, this method's mean error, and its root-mean-square error in a change, were: density 1% low and 5% (45 cases); Young's modulus 18% low and 21% (29 cases); index 1% high and 3% (34 cases); dielectric constant κ 3% low and 37% (76 cases); Tauc gap 13% low and 23% (31 cases, and 1 with no value). Over amorphous materials of all sorts, they were 1% high and 2% for 50 bond lengths, and 1% high and 13% for 53 coordination numbers. No formation energy or thermal conductivity was compared.", "properties": {"density": {"bar": "met", "least_change_taken_as_resolved": "12%"}, "Young's modulus": {"bar": "missed, with an error in a change of 21% (23% among films), against a bar of 11% and 64% for predicting no change", "least_change_taken_as_resolved": "26%"}, "refractive index": {"bar": "missed, with an error in a change of 4.1% among films, against a bar of 3.5% and 19% for predicting no change", "least_change_taken_as_resolved": "7%"}, "dielectric constant κ": {"bar": "missed, with an error in a change of 37% (45% among films), against a bar of 15% and 90% for predicting no change", "least_change_taken_as_resolved": "57%"}, "Tauc gap": {"bar": "missed, with an error in a change of 23%, against a bar of 9% and 39% for predicting no change", "least_change_taken_as_resolved": "26%"}, "mean bond length": {"bar": "missed, with an error in a change of 2.7% among films, against a bar of 2% and 22% for predicting no change", "least_change_taken_as_resolved": "4%"}, "mean coordination number": {"bar": "missed, with an error in a change of 13% (15% among films), against a bar of 10% and 69% for predicting no change", "least_change_taken_as_resolved": "17%"}}}, "known_limit": "In the comparison with measurements, five of nine films with much La or Zr had a calculated κ of 1.6 to 1.8 times the measured one, though two of LaLuO₃ had a third too little. So a rise in κ that comes from adding either may not be real.", "atoms_in_the_cell": {"Hf": 20, "La": 17, "N": 9, "O": 52}, "density_g_per_cm3": 7.854, "youngs_modulus_gpa": 107.816, "mean_coordination": 6.405, "mean_bond_length_angstrom": 2.301, "formation_energy_ev_per_atom": -3.419, "static_dielectric_constant": 22.747, "refractive_index": 2.167, "tauc_gap_ev": 3.994, "bulk_modulus_gpa": 94.666, "shear_modulus_gpa": 41.145, "electronic_dielectric_constant": 4.509, "hse06_gap_between_levels_at_gamma_ev": 4.227, "failures": [], "structure_from_the_learned_potential": {"cubic_cell_side_angstrom": 11.376, "positions_angstrom": {"Hf": [[7.992, 2.298, 1.635], [9.779, 8.91, 8.846], [10.408, 5.668, 9.577], [3.142, 5.094, 1.083], [7.024, 4.834, 11.373], [9.999, 2.707, 9.891], [4.846, 1.924, 1.481], [8.151, 7.621, 6.469], [8.867, 8.022, 0.692], [10.538, 4.856, 1.545], [8.623, 4.499, 4.189], [2.413, 7.43, 4.57], [9.866, 0.755, 3.784], [4.964, 7.813, 6.205], [1.702, 2.178, 6.787], [7.914, 10.55, 6.149], [10.251, 11.053, 0.49], [11.141, 10.278, 6.111], [9.86, 2.338, 6.88], [1.083, 3.509, 4.002]], "La": [[0.974, 11.282, 9.315], [3.993, 4.504, 5.597], [6.626, 2.147, 5.119], [3.972, 10.627, 11.363], [2.172, 0.149, 3.895], [4.319, 10.894, 7.425], [7.374, 4.492, 7.91], [5.051, 7.415, 10.597], [1.136, 8.355, 0.557], [7.425, 0.125, 9.791], [2.063, 7.957, 8.029], [6.949, 10.445, 2.225], [11.227, 5.529, 6.366], [4.068, 3.142, 9.203], [6.212, 6.677, 2.828], [1.511, 2.333, 0.7], [10.467, 8.123, 3.608]], "N": [[0.111, 9.447, 7.949], [8.412, 3.52, 5.968], [0.095, 3.148, 5.786], [9.724, 0.412, 6.108], [8.498, 4.372, 1.687], [10.99, 4.26, 10.973], [2.645, 2.4, 4.921], [8.072, 9.403, 7.903], [9.113, 0.457, 1.964]], "O": [[9.057, 6.384, 5.073], [4.563, 8.542, 8.005], [9.988, 10.653, 9.884], [6.652, 8.865, 5.51], [0.428, 1.754, 3.025], [9.324, 6.853, 7.935], [5.259, 8.841, 0.965], [3.702, 3.403, 2.149], [3.41, 9.095, 5.466], [2.78, 4.099, 10.887], [8.555, 2.063, 8.502], [2.903, 6.889, 0.177], [6.474, 6.491, 6.745], [0.007, 1.88, 8.314], [2.455, 9.341, 9.911], [4.442, 6.856, 4.261], [7.912, 11.301, 4.254], [6.376, 1.701, 2.815], [2.661, 3.798, 7.468], [3.33, 6.574, 6.556], [3.792, 0.327, 2.27], [6.293, 3.035, 0.491], [10.468, 9.267, 1.418], [1.438, 0.074, 6.217], [3.598, 1.594, 11.19], [8.124, 8.171, 2.568], [10.159, 4.211, 8.161], [6.113, 0.353, 0.53], [8.227, 9.821, 0.14], [0.709, 7.846, 5.606], [10.647, 4.723, 3.632], [5.225, 11.015, 9.408], [11.187, 1.396, 10.927], [8.498, 4.634, 10.034], [5.747, 5.04, 9.753], [10.153, 7.608, 10.413], [8.833, 2.503, 3.603], [9.434, 9.051, 5.551], [1.866, 5.379, 4.624], [6.615, 4.702, 4.043], [10.464, 6.779, 1.498], [1.602, 8.07, 2.881], [11.256, 10.514, 4.029], [1.269, 4.431, 1.941], [0.627, 6.26, 8.536], [5.158, 5.638, 1.056], [8.643, 1.817, 11.118], [2.878, 1.169, 8.277], [7.307, 6.881, 0.112], [5.505, 3.34, 7.026], [6.371, 0.349, 6.66], [1.022, 10.774, 0.475]]}}, "structure_relaxed_by_dft": {"cubic_cell_side_angstrom": 11.335, "positions_angstrom": {"Hf": [[7.959, 2.251, 1.632], [9.756, 8.856, 8.829], [10.353, 5.625, 9.536], [3.094, 5.105, 1.041], [6.988, 4.816, 0.002], [9.962, 2.68, 9.858], [4.83, 1.938, 1.458], [8.11, 7.616, 6.444], [8.831, 8.016, 0.682], [10.497, 4.839, 1.555], [8.54, 4.508, 4.145], [2.399, 7.43, 4.553], [9.849, 0.775, 3.806], [4.951, 7.795, 6.17], [1.716, 2.181, 6.779], [7.911, 10.544, 6.149], [10.198, 11.079, 0.487], [11.159, 10.166, 6.077], [9.837, 2.325, 6.858], [1.098, 3.514, 3.977]], "La": [[0.99, 11.238, 9.264], [4.009, 4.51, 5.571], [6.594, 2.128, 5.117], [3.963, 10.547, 0.056], [2.17, 0.155, 3.89], [4.3, 10.812, 7.434], [7.369, 4.516, 7.864], [5.053, 7.385, 10.495], [1.108, 8.355, 0.538], [7.393, 0.094, 9.749], [2.072, 7.854, 8.074], [6.899, 10.392, 2.266], [11.138, 5.507, 6.31], [4.091, 3.119, 9.163], [6.148, 6.73, 2.751], [1.529, 2.303, 0.707], [10.422, 8.106, 3.573]], "N": [[0.136, 9.366, 7.937], [8.385, 3.5, 5.922], [0.106, 3.148, 5.761], [9.737, 0.385, 6.077], [8.432, 4.365, 1.677], [10.941, 4.232, 10.941], [2.644, 2.401, 4.9], [8.051, 9.353, 7.885], [9.053, 0.412, 2.018]], "O": [[9.02, 6.368, 5.054], [4.561, 8.427, 8.019], [9.978, 10.583, 9.853], [6.618, 8.873, 5.499], [0.418, 1.766, 3.009], [9.251, 6.801, 7.919], [5.262, 8.756, 1.069], [3.656, 3.406, 2.106], [3.412, 9.113, 5.458], [2.768, 4.087, 10.814], [8.52, 2.029, 8.476], [2.878, 6.881, 0.059], [6.44, 6.467, 6.689], [0.022, 1.893, 8.284], [2.468, 9.359, 9.861], [4.417, 6.879, 4.232], [7.831, 11.327, 4.285], [6.336, 1.737, 2.809], [2.686, 3.797, 7.443], [3.285, 6.581, 6.497], [3.794, 0.336, 2.282], [6.287, 2.981, 0.408], [10.416, 9.261, 1.388], [1.452, 0.061, 6.245], [3.598, 1.565, 11.146], [8.094, 8.151, 2.565], [10.096, 4.177, 8.118], [6.101, 0.347, 0.567], [8.18, 9.799, 0.121], [0.685, 7.909, 5.559], [10.593, 4.718, 3.631], [5.2, 10.875, 9.429], [11.183, 1.391, 10.869], [8.46, 4.558, 10.011], [5.726, 5.082, 9.692], [10.128, 7.556, 10.392], [8.814, 2.508, 3.562], [9.382, 9.033, 5.516], [1.848, 5.394, 4.589], [6.536, 4.704, 4.032], [10.406, 6.761, 1.5], [1.598, 8.026, 2.838], [11.247, 10.479, 4.004], [1.253, 4.437, 1.923], [0.607, 6.183, 8.486], [5.117, 5.598, 1.02], [8.693, 1.673, 11.119], [2.895, 1.174, 8.263], [7.277, 6.862, 0.107], [5.5, 3.336, 7.017], [6.357, 0.353, 6.72], [1.054, 10.774, 0.515]]}}, "run_times": ["melt and quench on the learned potential PET-MAD-S 1.6 (with VASP's single points, to correct its pressure), 6 runs (98 to 103 atoms): 5,652 to 10,372 s each on 4 vCPUs (AMD EPYC, Intel Xeon).", "r²SCAN+rVV10 relaxation in VASP, 6 runs (98 to 103 atoms): 624 to 3,049 s each on 16 vCPUs (AMD EPYC, Intel Xeon).", "r²SCAN response to a field in VASP, 4 runs (98 to 103 atoms): 2,715 to 4,446 s each on 16 vCPUs (AMD EPYC).", "r²SCAN+rVV10 force constants in VASP, 4 runs (98 to 103 atoms): 1,060 to 1,921 s each on 16 vCPUs (AMD EPYC, Intel Xeon).", "r²SCAN+rVV10 elastic constants in VASP, 6 runs (98 to 103 atoms): 1,641 to 5,587 s each on 16 vCPUs (AMD EPYC, Intel Xeon).", "HSE06 levels in VASP, 4 runs (98 to 103 atoms): 394 to 1,115 s each on 16 vCPUs (AMD EPYC).", "r²SCAN optical spectrum in VASP, 4 runs (98 to 103 atoms): 1,071 to 1,511 s each on 16 vCPUs (AMD EPYC).", "a step, with no result: 8,398 s on 16 vCPUs (AMD EPYC)."]}